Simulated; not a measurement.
{"material": "amorphous SiO₂/largely crystalline HfO₂ with an oxide layer of 50% Ga and 50% Sr", "family": "dipole layers between amorphous silica and largely crystalline hafnia", "design": {"dopant": "Sr", "codopant": "Ga", "share": 50}, "added_cations_1e14_per_cm2": {"Ga": 3.63, "Sr": 3.63}, "method": "Learned potentials made this structure. NEP89 quenched the two films, and PET-MAD relaxed them, and then, with every mass set to 25 u, melted the middle of the stack at 5000 K, held it at 3200 K for 4.5 ps, cooled it to 1400 K in 9 ps and then to 100 K, and relaxed it. r²SCAN at 500 eV (PAW, Γ point, dipole correction) then relaxed it for up to 12 steps, towards 0.12 eV/Å. Atoms tagged 0 stayed where the potentials put them, and those tagged 2 moved as one body. The undoped stacks' and crystalline oxides' values were calculated beforehand in the DFT code, with the same PAW files. A threshold shift is the vacuum step of a blank, which is the same stack with a layer of HfO₂, less this stack's.", "check_against_measurements": "This method missed its check: for six elements, differences between mean shifts were 0.32 V off, where 0.25 was allowed and predicting no change gives 0.44. That supports a large change's direction, and not its size. The other quantities are unchecked. No measured shift was compared for Ga. Measured with Sr alone, in other stacks: the most negative of five caps of unknown dose (Kirsch et al., Applied Physics Letters, 2008), whose shifts were 0.25 to 0.6 V in size (Sivasubramani et al., VLSI Symposium 2007).", "limits": "There is no silicon channel, gate metal or fixed charge, and the layer was put at the interface by hand. The potentials have no explicit long-range electrostatics. PET-MAD's energies favour large dipoles more than r²SCAN's do, so it probably exaggerates differences between layers. The slab's free faces can set its gap. The melt's height is fixed by an assumed volume for each oxide, which the added thickness mostly repeats.", "note": "This is one small glass. Its step scatters from glass to glass by 0.6 to 1.2 V, depending on the layer, so only the mean of many is a prediction. A state's shares are as the DFT code divides it among the atoms, and another division would give other shares.", "zero_of_the_shifts": "The blank only adds HfO₂ to HfO₂, which should shift nothing, yet its vacuum step lies 0.26 ± 0.05 V from that of the stack with no layer, for an unknown cause. So the zero of these shifts is unsure by about that much, and those from the blank were mostly more negative than the measured ones.", "threshold_shift_of_all_cells_V": {"mean": -0.615, "standard_error": 0.08, "cells": 128, "mean_from_the_stack_with_no_layer": -0.35}, "r2SCAN": {"vacuum_step_hafnia_less_silica_eV": -1.46, "slab_gap_eV": 3.107, "highest_filled_state_shares": {"O": 0.94, "Si": 0.04, "Hf": 0.0, "Sr": 0.02, "Ga": 0.0}, "lowest_empty_state_shares": {"O": 0.51, "Si": 0.41, "Hf": 0.01, "Sr": 0.01, "Ga": 0.06}, "threshold_shift_V": -0.158, "largest_force_left_eV_per_angstrom": 0.493, "dopants": {"Ga": {"effective_coordination_number": 3.94, "oxygen_bond_angstrom": 1.866, "share_of_its_oxygens_on_Si": 0.38, "share_of_its_oxygens_on_Hf": 0.46}, "Sr": {"effective_coordination_number": 5.82, "oxygen_bond_angstrom": 2.566, "share_of_its_oxygens_on_Si": 0.58, "share_of_its_oxygens_on_Hf": 0.46}}, "Si_O_Si_bridges": 42, "oxygens_on_one_Si": 11, "O_O_bonds": 0}, "structure_from_the_learned_potentials": {"cell_angstrom": [10.5, 10.5, 29.0], "elements": "O O O O Si O Si O O O O O Si O O Si Si Si O Si Si O O O Si O Si O O Si O O O Si O O O O O Si Si O O Si O O O O O Si Si O O O O O O Si Si O Si O O O Si Si O O Si O O Si O O Hf Hf O O O O O O O O O Hf Hf O Hf O Hf Hf Hf Hf O O Hf O Hf O O O O O O O O Hf Hf O Hf Hf Hf O O O Hf O O O O O O Hf O Hf O O O O O O Hf Hf O O O Hf O O O O Hf Hf O Sr Ga O Ga Sr O O Sr Ga O Ga O Sr O O O O", "tags": "101100001101111010111001000011101101111100010001011101000000111001010010112112121122211212111222212212111212222211222221211211111212212111122212111111111111111111", "positions_angstrom": [[4.027, 7.95, 10.552], [8.443, 6.073, 7.993], [4.6, 1.24, 10.222], [7.876, 9.377, 12.659], [9.724, 2.888, 8.474], [2.887, 0.908, 8.179], [4.263, 3.494, 7.146], [10.034, 6.24, 5.983], [0.646, 9.152, 10.419], [5.206, 9.471, 12.276], [4.219, 4.968, 6.48], [7.764, 5.439, 10.323], [3.268, 1.926, 9.465], [5.079, 5.608, 10.404], [10.154, 6.43, 10.348], [7.697, 0.242, 6.004], [1.653, 2.984, 12.121], [8.454, 5.959, 6.36], [6.75, 1.039, 11.847], [0.969, 5.893, 11.191], [6.412, 4.99, 11.031], [3.634, 6.554, 8.341], [2.22, 6.694, 6.177], [0.643, 1.941, 12.795], [1.938, 1.7, 7.092], [7.77, 4.581, 5.769], [6.352, 8.117, 6.263], [4.83, 7.526, 6.119], [8.798, 4.336, 13.945], [6.652, 9.833, 11.74], [6.6, 5.097, 12.61], [3.028, 2.708, 6.39], [8.913, 8.8, 9.138], [9.088, 5.62, 9.415], [8.655, 2.882, 7.287], [9.211, 1.935, 9.642], [6.48, 4.769, 15.167], [1.038, 7.12, 12.295], [2.258, 2.326, 10.655], [5.861, 1.901, 10.877], [7.491, 9.409, 8.647], [9.236, 10.458, 5.56], [0.541, 7.594, 8.078], [1.071, 8.756, 12.026], [6.641, 9.567, 5.531], [3.904, 3.24, 8.739], [10.012, 4.357, 9.109], [6.801, 9.733, 10.107], [6.643, 8.289, 7.846], [3.789, 6.489, 9.934], [9.756, 4.039, 15.279], [4.027, 7.269, 13.199], [7.672, 0.173, 7.638], [7.648, 6.882, 14.218], [0.144, 10.117, 7.845], [0.609, 8.67, 5.676], [5.844, 3.1, 6.975], [0.024, 8.908, 8.926], [0.727, 7.261, 6.477], [7.322, 1.73, 5.452], [7.47, 5.282, 13.995], [0.84, 4.393, 11.768], [2.376, 5.877, 10.401], [1.306, 0.767, 5.92], [0.179, 10.134, 6.215], [3.954, 8.407, 12.129], [0.671, 2.4, 7.893], [9.362, 5.31, 16.213], [3.73, 6.478, 6.744], [7.495, 7.1, 5.717], [6.247, 3.376, 10.684], [7.357, 3.101, 6.358], [0.006, 3.765, 18.081], [10.243, 1.905, 19.854], [7.387, 7.177, 23.12], [1.339, 3.568, 19.506], [9.37, 8.838, 15.743], [8.535, 1.927, 23.548], [0.806, 4.426, 14.904], [8.861, 3.678, 21.735], [7.939, 3.742, 17.957], [10.15, 8.89, 19.78], [3.284, 5.424, 23.546], [0.887, 3.674, 21.542], [0.848, 8.926, 23.501], [0.966, 0.068, 19.354], [9.234, 2.179, 18.008], [8.536, 8.925, 23.548], [6.431, 3.65, 19.381], [6.135, 3.679, 21.536], [3.627, 8.812, 18.056], [3.273, 1.667, 17.575], [1.141, 7.133, 19.432], [7.387, 3.677, 23.122], [3.29, 8.931, 23.544], [6.094, 8.928, 23.489], [4.726, 8.929, 22.015], [2.239, 1.694, 19.432], [9.978, 8.928, 22.026], [3.289, 1.928, 23.544], [4.875, 0.143, 17.877], [3.606, 3.677, 21.727], [4.959, 8.882, 19.835], [2.193, 10.421, 17.644], [2.219, 8.875, 19.604], [3.611, 7.178, 21.735], [2.806, 3.608, 18.048], [4.726, 1.929, 22.015], [7.39, 0.176, 23.121], [0.845, 1.929, 23.503], [9.978, 1.928, 22.027], [2.14, 3.676, 23.125], [6.142, 0.244, 19.474], [9.956, 0.213, 17.81], [8.859, 7.18, 21.73], [6.09, 5.428, 23.492], [2.14, 7.177, 23.126], [6.137, 7.176, 21.534], [0.889, 7.18, 21.541], [2.281, 5.432, 19.672], [3.61, 0.18, 21.728], [4.956, 5.427, 19.862], [5.021, 7.135, 17.842], [2.144, 0.177, 23.127], [3.932, 9.144, 16.027], [6.394, 7.21, 19.338], [3.735, 4.715, 15.744], [7.462, 5.459, 19.692], [5.074, 2.014, 19.884], [0.842, 5.432, 23.493], [7.821, 7.1, 17.824], [8.532, 5.43, 23.545], [4.723, 5.427, 22.017], [3.741, 5.399, 18.205], [6.094, 1.93, 23.489], [7.417, 9.197, 19.036], [10.22, 5.553, 19.916], [9.006, 5.453, 18.245], [4.976, 1.828, 15.98], [8.862, 0.177, 21.736], [0.888, 0.176, 21.546], [6.137, 0.176, 21.535], [9.056, 8.774, 17.855], [9.974, 5.43, 22.021], [7.511, 1.639, 19.055], [0.634, 6.897, 15.492], [2.462, 3.606, 14.91], [2.588, 9.305, 12.201], [5.299, 3.662, 15.942], [5.152, 7.112, 15.217], [6.617, 9.444, 15.359], [2.498, 7.062, 17.69], [0.552, 0.575, 15.005], [8.033, 8.694, 14.453], [2.885, 3.306, 13.131], [5.25, 10.445, 15.935], [5.339, 4.044, 17.756], [9.577, 0.73, 11.539], [0.147, 9.492, 13.079], [2.268, 2.038, 15.898], [10.378, 7.206, 17.836], [9.547, 2.526, 15.89]]}, "structure_after_r2SCAN": {"cell_angstrom": [10.5, 10.5, 29.0], "elements": "O O O O Si O Si O O O O O Si O O Si Si Si O Si Si O O O Si O Si O O Si O O O Si O O O O O Si Si O O Si O O O O O Si Si O O O O O O Si Si O Si O O O Si Si O O Si O O Si O O Hf Hf O O O O O O O O O Hf Hf O Hf O Hf Hf Hf Hf O O Hf O Hf O O O O O O O O Hf Hf O Hf Hf Hf O O O Hf O O O O O O Hf O Hf O O O O O O Hf Hf O O O Hf O O O O Hf Hf O Sr Ga O Ga Sr O O Sr Ga O Ga O Sr O O O O", "tags": "101100001101111010111001000011101101111100010001011101000000111001010010112112121122211212111222212212111212222211222221211211111212212111122212111111111111111111", "positions_angstrom": [[4.032, 8.04, 10.512], [8.443, 6.073, 7.993], [4.391, 1.255, 10.364], [8.028, 9.47, 12.336], [9.724, 2.888, 8.474], [2.887, 0.908, 8.179], [4.263, 3.494, 7.146], [10.034, 6.24, 5.983], [0.811, 9.151, 10.294], [5.343, 9.219, 12.368], [4.219, 4.968, 6.48], [7.702, 5.313, 10.236], [3.202, 1.947, 9.43], [5.03, 5.656, 10.417], [10.059, 6.468, 10.349], [7.697, 0.242, 6.004], [1.772, 3.134, 11.923], [8.454, 5.959, 6.36], [6.542, 1.001, 11.922], [0.927, 6.038, 11.153], [6.352, 4.983, 11.008], [3.634, 6.554, 8.341], [2.22, 6.694, 6.177], [0.876, 2.144, 12.792], [1.938, 1.7, 7.092], [7.77, 4.581, 5.769], [6.352, 8.117, 6.263], [4.83, 7.526, 6.119], [9.072, 4.277, 13.374], [6.647, 9.824, 11.646], [6.636, 5.196, 12.566], [3.028, 2.708, 6.39], [8.908, 8.812, 9.169], [9.056, 5.593, 9.406], [8.655, 2.882, 7.287], [9.225, 1.957, 9.665], [6.986, 4.95, 15.008], [0.952, 7.297, 12.247], [2.062, 2.421, 10.444], [5.572, 1.946, 11.123], [7.491, 9.409, 8.647], [9.236, 10.458, 5.56], [0.541, 7.594, 8.078], [1.075, 8.939, 11.898], [6.641, 9.567, 5.531], [3.904, 3.24, 8.739], [10.012, 4.357, 9.109], [6.683, 9.773, 10.026], [6.643, 8.289, 7.846], [3.774, 6.568, 9.924], [10.137, 4.024, 14.676], [3.766, 7.199, 13.097], [7.672, 0.173, 7.638], [8.106, 6.952, 13.698], [0.144, 10.117, 7.845], [0.609, 8.67, 5.676], [5.844, 3.1, 6.975], [0.024, 8.908, 8.926], [0.727, 7.261, 6.477], [7.322, 1.73, 5.452], [7.858, 5.354, 13.702], [0.9, 4.533, 11.714], [2.319, 6.071, 10.363], [1.306, 0.767, 5.92], [0.179, 10.134, 6.215], [3.913, 8.404, 12.104], [0.671, 2.4, 7.893], [9.673, 5.351, 15.513], [3.73, 6.478, 6.744], [7.495, 7.1, 5.717], [6.095, 3.361, 10.816], [7.357, 3.101, 6.358], [0.175, 3.822, 17.368], [10.453, 1.989, 19.166], [7.607, 7.235, 22.415], [1.49, 3.776, 18.816], [9.874, 8.8, 15.225], [8.755, 1.986, 22.843], [1.223, 4.414, 14.482], [9.081, 3.737, 21.03], [8.129, 3.79, 17.258], [10.426, 8.97, 19.094], [3.505, 5.482, 22.84], [1.107, 3.733, 20.837], [1.068, 8.985, 22.795], [1.255, 0.184, 18.683], [9.44, 2.22, 17.35], [8.756, 8.984, 22.843], [6.675, 3.695, 18.71], [6.356, 3.738, 20.83], [3.926, 8.952, 17.324], [3.746, 1.922, 17.295], [1.434, 7.251, 18.754], [7.608, 3.736, 22.416], [3.511, 8.989, 22.839], [6.315, 8.987, 22.784], [4.947, 8.988, 21.31], [2.447, 1.889, 18.859], [10.199, 8.986, 21.321], [3.51, 1.986, 22.839], [5.276, 0.346, 17.125], [3.826, 3.736, 21.022], [5.198, 8.976, 19.098], [2.601, 10.612, 17.08], [2.487, 8.971, 18.905], [3.831, 7.236, 21.03], [2.896, 3.797, 17.354], [4.946, 1.988, 21.309], [7.61, 0.234, 22.416], [1.066, 1.987, 22.798], [10.198, 1.987, 21.322], [2.36, 3.734, 22.42], [6.45, 0.27, 18.789], [10.278, 0.288, 17.143], [9.08, 7.239, 21.024], [6.31, 5.487, 22.787], [2.36, 7.236, 22.42], [6.357, 7.234, 20.828], [1.109, 7.239, 20.836], [2.574, 5.585, 18.981], [3.83, 0.238, 21.023], [5.226, 5.416, 19.103], [5.321, 7.179, 17.145], [2.365, 0.235, 22.421], [4.344, 9.278, 15.351], [6.672, 7.273, 18.63], [4.216, 4.829, 15.201], [7.713, 5.516, 18.983], [5.214, 2.018, 19.181], [1.063, 5.49, 22.788], [8.096, 7.168, 17.132], [8.753, 5.488, 22.839], [4.944, 5.485, 21.312], [3.997, 5.474, 17.468], [6.314, 1.989, 22.783], [7.696, 9.228, 18.421], [10.502, 5.536, 19.219], [9.252, 5.497, 17.531], [5.826, 1.883, 14.816], [9.083, 0.236, 21.03], [1.109, 0.235, 20.84], [6.358, 0.235, 20.83], [9.348, 8.81, 17.207], [10.194, 5.489, 21.315], [7.749, 1.736, 18.476], [1.137, 6.91, 14.902], [2.931, 3.671, 14.46], [2.618, 9.409, 12.208], [5.774, 3.636, 15.312], [5.569, 7.199, 14.64], [7.184, 9.476, 15.136], [2.801, 7.195, 16.965], [1.167, 0.619, 14.758], [8.498, 8.764, 14.008], [3.215, 3.402, 12.632], [5.691, 10.588, 15.216], [5.398, 3.65, 17.147], [9.371, 1.271, 11.839], [0.125, 9.786, 12.827], [3.022, 2.11, 15.41], [10.646, 7.208, 17.214], [9.856, 2.52, 15.277]]}, "run_times": ["melt and quench of 2 cells with the learned potential PET-MAD, 64 runs (162 atoms): 2,303 to 5,479 s each on 4 vCPUs (AMD EPYC, Intel Xeon).", "r²SCAN relaxation, 128 runs (162 atoms): 106 to 926 s each on 16 vCPUs (AMD EPYC, Intel Xeon).", "HSE06 single point, 4 runs (162 atoms): 407 to 569 s each on 16 vCPUs (AMD EPYC)."]}